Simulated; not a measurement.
{"formula": "BaReN3", "space_group": "C2/c", "property": "refractive index and optical absorption", "method": {"name": "r²SCAN by independent particles, moved to HSE06's gap, without excitons, local fields, phonons or spin–orbit coupling", "program": "dft", "known_error": "In our tests on 54 crystals with direct gaps over 1.2 eV, it missed the refractive index measured below the gap by 3% on average, while Abbe numbers were about a quarter too high, and absorption near the edge was often only half the measured."}, "notes": ["If p, d or f levels of Re form a band edge, spin–orbit coupling mixes them, which can brighten a weak or forbidden transition, though not one that parity forbids.", "The onsets share the error of HSE06's gap. In our tests on 150 semiconductors to which it gave 1 to 4 eV, HSE06 missed the measured gap by 0.3 eV on average, and was up to about 1 eV too narrow in ionic ones.", "Coordinates of k are in the reciprocal axes of the conventional cell.", "The remaining notes are on the crystal's structure and ground state.", "The gap in r²SCAN is typically 20 to 30% too narrow, by our tests."], "structure": {"cell": {"a": 11.133, "b": 11.326, "c": 6.121, "beta": 102.34}, "sites": [["Ba", "4e", 0, 0.0996, 0.25], ["Ba", "4e", 0, 0.6732, 0.25], ["Re", "8f", 0.2127, 0.4172, 0.261], ["N", "8f", 0.128, 0.1071, 0.6798], ["N", "8f", 0.1381, 0.2849, 0.1819], ["N", "8f", 0.1615, 0.4805, 0.5149]], "relaxed_in": "r²SCAN", "starting_structure": "a calculated one from the Materials Project"}, "values": {"refractive_index_at_long_wavelengths": 2.43, "electronic_permittivity": 5.9, "refractive_index_at_589_nm": 2.62, "refractive_index_at_589_nm_by_polarisation": {"at 22° from a": 2.54, "along b": 2.57, "at 34° from c": 2.75}, "birefringence_at_long_wavelengths": 0.166, "birefringence_at_589_nm": 0.214, "abbe_number": 8.0, "onset_of_direct_absorption_at_1_per_μm_eV": 2.92, "onset_above_band_gap_eV": 0.14, "onset_of_direct_absorption_at_10_per_μm_eV": 3.02, "direct_absorption_at_589_nm_per_μm": 0, "efficiency_of_an_ideal_solar_cell_0.5_μm_thick_by_direct_absorption_percent": 5.2}, "ground_state": {"method": "r²SCAN", "program": "dft", "energy_above_hull_meV_per_atom": 20, "magnetic_order": "none"}, "notes_on_the_results": {"notes": ["Every transition is moved up by 0.70 eV, which makes the least direct gap 2.92 eV, as in HSE06. The band gap in HSE06 is 2.79 eV, and without phonons nothing is absorbed between the two.", "The transition across r²SCAN's least direct gap, at a point near k = (0.66, 0.01, −0.09), is weak: its Kane energy 2|p|²/m is 0.14 eV, as a mean over polarisations. The first transition at that point whose mean Kane energy is 1 eV or more lies 0.43 eV higher. But absorption is strong just above that gap, so the transition across the least direct gap doesn't describe the edge.", "The polarisations' onsets lie close together: their spread, from where one reaches 1 per μm to where all do, is 0.02 eV.", "Up to 10 eV, the mean ε₂, smoothed by 0.1 eV, has peaks of 5.0 at 3.7 eV, 8.6 at 4.6 eV and 4.8 at 8.8 eV.", "Sunlight (AM1.5G) offers 3.2 mA/cm² above the band gap of 2.79 eV, of which a film 500 nm thick on a mirror, with no reflection at its front, absorbs 2.3 by direct transitions. With only the radiative loss of a perfect absorber with that gap, a film's efficiency would be 5.2%.", "The remaining notes are on the crystal's structure and ground state.", "The crystal lies 20 meV per atom above another structure of this formula, one from our own calculations in space group Pbcm."]}, "run_times": {"this_property": ["HSE06 single point with band energies (20 atoms, 30 k-points, bands at 5 k-points): 31 s on 16 vCPUs (Intel Xeon Platinum 8259CL).", "r²SCAN single point with independent-particle optics (20 atoms, 48 k-points, 24-point k-mesh for the optics, 194 bands, k·p interpolation between the k-points): 2.1 min on 4 vCPUs (Intel Xeon).", "r²SCAN single point with independent-particle optics (20 atoms, 48 k-points, 1 k-point for the optics, 72 empty bands): 35 s on 4 vCPUs (Intel Xeon).", "Together these used 19 vCPU-minutes."]}}